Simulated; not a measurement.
{"formula": "ScCrPd4Ga2", "space_group": "P4/mmm", "property": "magnetocrystalline anisotropy and orbital moments", "method": {"name": "r²SCAN with spin–orbit coupling, in the projected form, by second variation, summed by tetrahedra", "program": "dft", "known_error": "On 20 ferromagnetic metals in our tests, given their measured structures and orders, it had the measured easy direction for 16 and the anisotropy constant within a factor of two for 10, but another order can reverse its sign. r²SCAN has no unique form for spins that can tilt. On 60 random magnets with small cells, in the DFT code but with smearing, older PAW data and coarser k-meshes, the spin–orbit part in its multicollinear form, which we trust less, differed from the projected form's by a median of 21%, and had the other sign for 6. In the projected form, second variation came within 10% of self-consistent runs for 56 of the 58 of those that had both."}, "notes": ["The anisotropy is for 0 K, and includes the dipolar energy. We haven't tested the orbital moments against measurements.", "An element's sites are numbered as they come in the structure.", "The remaining notes are on the crystal's structure and ground state.", "r²SCAN puts the magnetic metals Cr, Fe and Co too low in energy beside many of their compounds, so one that has been made can seem unstable, most of all where that element is among its competing phases.", "r²SCAN can give a metal moments that are too large, or that the real one lacks, and can choose the wrong order."], "caution": "The crystal's structure or ground state is in some doubt; see the notes after the results.", "structure": {"cell": {"a": 4.058, "c": 7.357}, "sites": [["Sc", "1a", 0, 0, 0], ["Cr", "1d", 0.5, 0.5, 0.5], ["Pd", "4i", 0, 0.5, 0.2522], ["Ga", "1b", 0, 0, 0.5], ["Ga", "1c", 0.5, 0.5, 0]], "relaxed_in": "r²SCAN", "starting_structure": "a calculated one from the Open Quantum Materials Database"}, "values": {"anisotropy_constant_MJ_per_m3": -0.2, "anisotropy_energy_meV_per_magnetic_atom": -0.15, "easy_plane_at_right_angles_to": "c", "direction_is_clear_of_the_k_point_error": true, "orbital_moments_μB": {"spins along c": {"Cr": -0.001, "Pd": 0.004}, "spins along a": {"Cr": -0.004, "Pd": 0.0}}}, "ground_state": {"method": "r²SCAN", "program": "dft", "energy_above_hull_meV_per_atom": 47, "magnetic_order": "antiferromagnetic"}, "notes_on_the_results": {"notes": ["In the calculated order, spins are parallel out to 5.74 Å, and opposed in all of the Cr–Cr pairs at 7.36 Å and in none at 8.12 Å. The real crystal's pattern can be another.", "Spin–orbit coupling is added to the collinear state by second variation. In r²SCAN the spin moments within atomic spheres are Cr ±3.46, Pd ±0.05, Ga1 ±0.06 μB.", "The spins lie in the plane at right angles to c. Along c they cost 0.154 meV per magnetic atom more, so K = −0.204 MJ/m³, to within about 0.044 from the k-points and how they are summed.", "In meV per magnetic atom, the energy along a less that along c is made of −0.035 from spin–orbit coupling in second variation with smearing, −0.051 from removing the smearing and −0.069 from the dipolar fields between the atoms (without a sample's shape). Half the change in each element's spin–orbit energy is Sc +0.001, Cr +0.001, Pd −0.012, Ga −0.018. That splits what two elements cause together equally between them, and would add up to the first part if second order were exact. The shares leave out what removing the smearing adds, so they are at best a rough guide to which element causes the anisotropy.", "Orbital moments are means over a site's atoms, projected on orthogonalised (Löwdin) atomic orbitals, in second variation, and positive where parallel to the atom's spin.", "The dipolar part is summed over the spin density of the run without spin–orbit coupling. It leaves out each atom's field on itself, taking an atom to be all the points that lie nearest to it. With touching spheres as the atoms, it would be −0.068 meV per magnetic atom, in place of −0.069.", "In its projected form, r²SCAN sees the spin density only along the direction that is being tested, so a tilt of the spins away from that direction has no exchange field.", "The finest k-mesh has 1,944 points. The directions' energies are summed on it by tetrahedra, which have no smearing but converge more slowly with the k-mesh. The density, the spin and orbital moments and the elements' shares have a Gaussian smearing of 0.1 eV. The PAW data and the cutoff, of 528 eV, are the defaults of the DFT code.", "The remaining notes are on the crystal's structure and ground state.", "The crystal's relaxation moved far from the starting structure."]}, "run_times": {"this_property": ["r²SCAN single point (16 atoms, 243 k-points, spin-polarised): 57 s on 8 vCPUs (Intel Xeon).", "NumPy and SciPy, dipolar sum over the spin density: 11 s on 8 vCPUs (Intel Xeon).", "r²SCAN single point with force-theorem magnetic anisotropy, continued from the converged state (16 atoms, 243 k-points, 1,944-point k-mesh for the non-self-consistent bands, spin-polarised): 9.8 min on 8 vCPUs (Intel Xeon).", "Together these used 88 vCPU-minutes."]}}